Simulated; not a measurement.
{"formula": "Zr2S", "space_group": "Pnnm", "property": "phonon spectrum", "method": {"name": "harmonic phonons by finite displacements in r²SCAN", "program": "The DFT code for the forces and phonopy 4.13 for the interpolation, with our own scripts for the force constants and sums", "known_error": "In our tests on crystals that r²SCAN makes metals without moments, the entropy at 298 K was typically 2% from the measured one and at worst 13% too low (13 crystals), the highest optical frequency at Γ, without any longitudinal shift, typically 4% and at worst 14% (14), and the zone's boundary wasn't tested."}, "notes": ["The force constants are from frozen waves at 8 distinct wavevectors, on a superlattice that is at least 7 Å across. The softest waves were calculated again with more k-points.", "The electrons are smeared by 0.15 eV, which weakens any anomaly that comes from the Fermi surface.", "On a superlattice under 10 Å across the displacements may be off by 5% or more, since it has few of the long waves on which they rest.", "The sums over the modes are given whether or not the crystal survives to each temperature, and leave out anharmonicity, thermal expansion and the electrons' part.", "The k-points can move a metal's low modes far: in our tests a denser mesh raised one by half in one metal, and made a large imaginary one real in another.", "An instability that the Fermi surface causes between the calculated wavevectors could be missed, as could a weak one to a uniform strain.", "The Debye temperature is that of a Debye spectrum with the same mean frequency, and can lie far from the usual one, which rests on the sound waves.", "The dispersion's lines are in the reciprocal axes of the conventional cell, and run from Γ up to the wave that doubles the primitive cell. A point with * is interpolated, which is least sure for the lowest branches, and can make a real mode imaginary. On a superlattice under 10 Å across, a low mode with * can be off by half or more, as one was in our test of HfVGe. Only the lowest and the highest modes are listed, and … stands for the rest.", "Wavevectors q are in the reciprocal axes of the conventional cell."], "structure": {"cell": {"a": 12.366, "b": 15.341, "c": 3.542}, "sites": [["Zr", "4g", 0.0335, 0.1095, 0], ["Zr", "4g", 0.0863, 0.5817, 0], ["Zr", "4g", 0.2981, 0.7043, 0], ["Zr", "4g", 0.3438, 0.475, 0], ["Zr", "4g", 0.3745, 0.9191, 0], ["Zr", "4g", 0.4247, 0.2511, 0], ["S", "4g", 0.0772, 0.2907, 0], ["S", "4g", 0.1808, 0.8483, 0], ["S", "4g", 0.2531, 0.0792, 0]], "relaxed_in": "r²SCAN", "starting_structure": "a calculated one from the Materials Project"}, "values": {"has_imaginary_modes": false, "highest_frequency_cm-1": 337, "optical_frequencies_at_gamma_cm-1": [50, 62, 70, 78, 80, 82, 92, 95, 96, 103, 104, 106, 107, 111, 117, 118, 122, 124, 124, 125, 127, 128, 130, 133, 134, 142, 145, 145, 146, 152, 154, 154, 157, 159, 159, 162, 165, 167, 167, 168, 168, 170, 172, 175, 177, 177, 178, 180, 181, 182, 183, 186, 187, 190, 191, 192, 192, 195, 199, 199, 200, 201, 202, 204, 209, 209, 213, 215, 219, 256, 256, 260, 261, 263, 264, 264, 266, 275, 275, 277, 277, 284, 285, 286, 287, 288, 288, 289, 291, 295, 296, 298, 298, 303, 305, 306, 308, 319, 320, 321, 322, 329, 330, 331, 332], "frequencies_at_zone_boundary_cm-1": {"q = (0, 1/2, 0)": [30, 30, 42, 42, 62, 62, 75, 75, 89, 89, 98, 98, 100, 100, 103, 103, 114, 114, 117, 117, 121, 121, 129, 129, 132, 132, 141, 141, 142, 142, 151, 151, 151, 151, 154, 154, 156, 156, 164, 164, 167, 167, 170, 170, 172, 172, 178, 178, 178, 178, 180, 180, 183, 183, 187, 187, 188, 188, 192, 192, 198, 198, 200, 200, 202, 202, 209, 209, 212, 212, 216, 216, 256, 256, 260, 260, 264, 264, 266, 266, 275, 275, 277, 277, 285, 285, 286, 286, 289, 289, 290, 290, 296, 296, 298, 298, 304, 304, 308, 308, 320, 320, 321, 321, 330, 330, 332, 332], "q = (1/2, 0, 0)": [36, 36, 49, 49, 77, 77, 78, 78, 83, 83, 90, 90, 97, 97, 102, 102, 108, 108, 121, 121, 127, 127, 128, 128, 129, 129, 138, 138, 139, 139, 140, 140, 150, 150, 152, 152, 157, 157, 158, 158, 163, 163, 171, 171, 174, 174, 180, 180, 183, 183, 184, 184, 185, 185, 187, 187, 191, 191, 192, 192, 193, 193, 195, 195, 204, 204, 208, 208, 212, 212, 217, 217, 256, 256, 261, 261, 263, 263, 265, 265, 275, 275, 277, 277, 285, 285, 287, 287, 289, 289, 290, 290, 296, 296, 297, 297, 304, 304, 306, 306, 319, 319, 322, 322, 330, 330, 331, 331], "q = (1/2, 1/2, 0)": [57, 57, 60, 60, 61, 61, 68, 68, 84, 84, 91, 91, 99, 99, 104, 104, 113, 113, 115, 115, 116, 116, 130, 130, 133, 133, 138, 138, 138, 138, 140, 140, 149, 149, 153, 153, 161, 161, 164, 164, 169, 169, 170, 170, 175, 175, 178, 178, 180, 180, 181, 181, 182, 182, 187, 187, 191, 191, 191, 191, 192, 192, 194, 194, 205, 205, 210, 210, 213, 213, 215, 215, 256, 256, 261, 261, 264, 264, 264, 264, 275, 275, 278, 278, 286, 286, 286, 286, 289, 289, 289, 289, 296, 296, 297, 297, 304, 304, 306, 306, 320, 320, 321, 321, 330, 330, 331, 331], "q = (1/2, 1/2, 1/2)": [107, 107, 114, 114, 123, 123, 129, 129, 135, 135, 138, 138, 138, 138, 139, 139, 144, 144, 146, 146, 147, 147, 151, 151, 151, 151, 155, 155, 158, 158, 159, 159, 160, 160, 166, 166, 167, 167, 167, 167, 172, 172, 173, 173, 174, 174, 176, 176, 180, 180, 181, 181, 185, 185, 188, 188, 191, 191, 195, 195, 196, 196, 197, 197, 197, 197, 201, 201, 205, 205, 210, 210, 249, 249, 249, 249, 259, 259, 264, 264, 282, 282, 282, 282, 290, 290, 291, 291, 295, 295, 297, 297, 307, 307, 309, 309, 318, 318, 319, 319, 332, 332, 333, 333, 334, 334, 336, 336], "q = (0, 1/2, 1/2)": [108, 108, 115, 115, 124, 124, 131, 131, 136, 136, 136, 136, 138, 138, 138, 138, 144, 144, 147, 147, 149, 149, 152, 152, 152, 152, 155, 155, 156, 156, 159, 159, 162, 162, 164, 164, 166, 166, 171, 171, 173, 173, 174, 174, 174, 174, 177, 177, 178, 178, 180, 180, 184, 184, 185, 185, 191, 191, 194, 194, 195, 195, 197, 197, 202, 202, 203, 203, 205, 205, 209, 209, 249, 249, 249, 249, 259, 259, 263, 263, 282, 282, 282, 282, 291, 291, 291, 291, 293, 293, 297, 297, 308, 308, 308, 308, 318, 318, 318, 318, 332, 332, 333, 333, 334, 334, 337, 337], "q = (0, 0, 1/2)": [108, 108, 115, 115, 123, 123, 132, 132, 134, 134, 137, 137, 138, 138, 138, 138, 145, 145, 145, 145, 149, 149, 150, 150, 152, 152, 154, 154, 157, 157, 161, 161, 162, 162, 163, 163, 167, 167, 169, 169, 173, 173, 174, 174, 175, 175, 178, 178, 178, 178, 179, 179, 182, 182, 186, 186, 189, 189, 192, 192, 197, 197, 197, 197, 200, 200, 203, 203, 206, 206, 209, 209, 248, 248, 249, 249, 260, 260, 264, 264, 281, 281, 282, 282, 291, 291, 291, 291, 293, 293, 297, 297, 308, 308, 308, 308, 318, 318, 319, 319, 332, 332, 334, 334, 334, 334, 337, 337], "q = (1/2, 0, 1/2)": [108, 108, 114, 114, 122, 122, 129, 129, 135, 135, 136, 136, 139, 139, 140, 140, 146, 146, 147, 147, 147, 147, 152, 152, 153, 153, 153, 153, 155, 155, 161, 161, 162, 162, 163, 163, 167, 167, 168, 168, 171, 171, 174, 174, 175, 175, 177, 177, 178, 178, 183, 183, 183, 183, 188, 188, 191, 191, 193, 193, 196, 196, 197, 197, 198, 198, 200, 200, 206, 206, 210, 210, 248, 248, 249, 249, 260, 260, 263, 263, 282, 282, 282, 282, 290, 290, 292, 292, 295, 295, 296, 296, 307, 307, 309, 309, 318, 318, 319, 319, 333, 333, 333, 333, 333, 333, 337, 337]}, "dispersion_cm-1": {"(ζ, 0, 0)": {"ζ = 0": [0, 0, 0, 50, 62, 70, 79, 80, 82, 92, 95, 96, 103, 104, 106, 107, 111, "…", 322, 329, 330, 331, 332], "ζ = 1/4*": [19, 25, 40, 49, 64, 71, 73, 84, 85, 86, 93, 95, 102, 105, 105, "…", 322, 329, 330, 331, 331], "ζ = 1/2": [36, 36, 49, 49, 77, 77, 78, 78, 83, 83, 90, 90, 97, 97, 102, 102, 108, 108, 121, 121, 127, 127, 128, 128, 129, 129, 138, 138, 139, 139, "…", 306, 306, 319, 319, 321, 321, 330, 330, 331, 331]}, "(0, ζ, 0)": {"ζ = 0": [0, 0, 0, 50, 62, 70, 79, 80, 82, 92, 95, 96, 103, 104, 106, 107, 111, "…", 322, 329, 330, 331, 332], "ζ = 1/4*": [16, 21, 31, 44, 62, 66, 74, 85, 88, 92, 92, 98, 99, 99, 105, "…", 322, 329, 330, 331, 332], "ζ = 1/2": [30, 30, 42, 42, 62, 62, 75, 75, 89, 89, 98, 98, 100, 100, 103, 103, 114, 114, 117, 117, 121, 121, 129, 129, 132, 132, 141, 141, 142, 142, "…", 308, 308, 320, 320, 321, 321, 330, 330, 332, 332]}, "(0, 0, ζ)": {"ζ = 0": [0, 0, 0, 50, 62, 70, 79, 80, 82, 92, 95, 96, 103, 104, 106, 107, 111, "…", 322, 329, 330, 331, 332], "ζ = 1/4*": [83, 86, 89, 94, 95, 98, 102, 104, 106, 112, 115, 116, 117, 118, 119, "…", 321, 326, 327, 330, 330], "ζ = 1/2": [108, 108, 115, 115, 123, 123, 132, 132, 134, 134, 137, 137, 138, 138, 138, 138, 145, 145, 145, 145, 149, 149, 150, 150, 152, 152, 154, 154, 157, 157, "…", 319, 319, 332, 332, 334, 334, 334, 334, 337, 337]}}, "density_of_states": {"bin_width_cm-1": 20, "percent_of_modes": [0, 0, 1, 1, 3, 6, 9, 11, 14, 14, 7, 0, 3, 7, 9, 8, 6]}, "mean_frequency_cm-1": 202, "mean_frequency_by_element_cm-1": {"Zr": 167, "S": 273}, "debye_temperature_of_the_mean_frequency_K": 388, "widest_gap_cm-1": 29, "branch_groups": [{"branches": 72, "range_cm-1": [0, 219], "kinetic_energy_percent": {"Zr": 93}}, {"branches": 36, "range_cm-1": [248, 337], "kinetic_energy_percent": {"S": 86, "Zr": 14}}], "zero_point_energy_meV_per_atom": 37.6, "vibrational_free_energy_meV_per_atom": {"50 K": 37, "100 K": 35, "200 K": 21, "298 K": -4, "600 K": -122, "1000 K": -337}, "vibrational_entropy_J_per_K_mol_atoms": {"50 K": 1.6, "100 K": 7.6, "200 K": 19.7, "298 K": 28.4, "600 K": 45.1, "1000 K": 57.6}, "isochoric_heat_capacity_J_per_K_mol_atoms": {"50 K": 4.5, "100 K": 13.3, "200 K": 20.7, "298 K": 22.9, "600 K": 24.4, "1000 K": 24.7}, "isochoric_specific_heat_at_298_K_J_per_g_K": 0.32, "mean_on_site_force_constant_N_per_m": {"Zr": 163, "S": 148}, "rms_displacement_along_one_axis_at_298_K_Å": {"Zr": 0.065, "S": 0.071}, "rms_displacement_along_one_axis_at_0_K_Å": {"Zr": 0.035, "S": 0.046}, "rms_displacement_by_axis_at_298_K_Å": {"Zr": {"a": 0.065, "b": 0.066, "c": 0.065}, "S": {"a": 0.07, "b": 0.074, "c": 0.068}}}, "ground_state": {"method": "r²SCAN", "program": "dft", "energy_above_hull_meV_per_atom": 0, "magnetic_order": "none"}, "notes_on_the_results": {"notes": ["The zone's boundary is listed only where a wave doubles the cell. The softest mode there has 85% of its kinetic energy on Zr and 15% on S, and moves the atoms mostly along a."]}, "run_times": {"this_property": ["r²SCAN single point, 166 runs: from 26 s (36 atoms, 64 k-points) to 5.7 min (72 atoms, 80 k-points) on 16 vCPUs (AMD EPYC), summing to 6.7 h.", "phonopy, phonon spectrum and thermal properties from given force constants (36 atoms): 3 s on 4 vCPUs (Intel Xeon).", "phonopy, phonon density of states from given force constants (36 atoms): 2 s on 4 vCPUs (Intel Xeon).", "phonopy, phonon dispersion from given force constants (36 atoms): 3 s on 4 vCPUs (Intel Xeon).", "Together these used 107 vCPU-hours."]}}